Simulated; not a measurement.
{"formula": "Sr2MgAu4Si3", "space_group": "P-4m2", "property": "electric field gradients and quadrupole couplings", "method": {"name": "r²SCAN", "program": "dft", "known_error": "These runs use's own PAW data, which differ from the ground state's."}, "notes": ["The gradients are for atoms at rest. Vzz is the tensor's principal value of largest size. A coupling is the size of eQVzz/h, for the isotope's tabulated quadrupole moment Q (Stone, IAEA, INDC(NDS)-0833, 2021). A site's number counts its element's sites in the structure's order.", "Spin–orbit coupling is left out, which can move the gradients at and beside Au. In our tests it moved some heavy elements' by next to nothing, and Bi's in Bi₂Se₃ by over half."], "caution": "Some of these results are doubtful; see the notes after them.", "values": {"sites": {"Sr": {"Vzz_1e21_V_per_m2": 2.4, "asymmetry": 0.19, "isotope": "87Sr", "quadrupole_coupling_size_MHz": 17.7, "highest_NQR_line_MHz": 2.95}, "Mg": {"Vzz_1e21_V_per_m2": 0.48, "asymmetry": 0.0, "isotope": "25Mg", "quadrupole_coupling_size_MHz": 2.29, "highest_NQR_line_MHz": 0.687}, "Au1": {"Vzz_1e21_V_per_m2": -5.11, "asymmetry": 0.0, "Vzz_axis": "along c", "isotope": "197Au", "quadrupole_coupling_size_MHz": 67.6, "highest_NQR_line_MHz": 33.8}, "Au2": {"Vzz_1e21_V_per_m2": -2.14, "asymmetry": 0.0, "Vzz_axis": "along c", "isotope": "197Au", "quadrupole_coupling_size_MHz": 28.3, "highest_NQR_line_MHz": 14.1}, "Au3": {"Vzz_1e21_V_per_m2": 26.6, "asymmetry": 0.06, "Vzz_axis": "at right angles to c", "isotope": "197Au", "quadrupole_coupling_size_MHz": 351, "highest_NQR_line_MHz": 176}, "Si1": {"Vzz_1e21_V_per_m2": 0.16, "asymmetry": 0.0}, "Si2": {"Vzz_1e21_V_per_m2": -0.34, "asymmetry": 0.99}}}, "structure": {"cell": {"a": 4.409, "c": 10.573}, "sites": [["Sr", "2g", 0, 0.5, 0.2587], ["Mg", "1a", 0, 0, 0], ["Au", "1c", 0.5, 0.5, 0.5], ["Au", "1d", 0, 0, 0.5], ["Au", "2g", 0, 0.5, 0.8622], ["Si", "1b", 0.5, 0.5, 0], ["Si", "2g", 0, 0.5, 0.6281]], "relaxed_in": "r²SCAN", "starting_structure": "a calculated one from the Alexandria database"}, "ground_state": {"method": "r²SCAN", "program": "dft", "energy_above_hull_meV_per_atom": 41, "magnetic_order": "none"}, "notes_on_the_results": {"notes": ["By Löwdin's projections in the DFT code, Au1's d orbitals hold 9.58 electrons, and dxy + dx²−y² − (dxz + dyz)/2 − dz² is +0.02, with z along the axis of Vzz; Au2's d orbitals hold 9.58 electrons, and dxy + dx²−y² − (dxz + dyz)/2 − dz² is +0.01, with z along the axis of Vzz; Au3's d orbitals hold 9.62 electrons, and dxy + dx²−y² − (dxz + dyz)/2 − dz² is −0.04, with z along the axis of Vzz. These counts move charge from anions to cations, so they compare only between sites with like neighbours, and to about 0.03 electron. A positive imbalance makes Vzz more positive, but uneven p orbitals, which aren't counted, often outweigh it.", "The gradient at Au1, Au2 and Au3 is less sure than the known error says. Those of linear gold(I) were 11 to 38% too small, and those of square-planar gold(III) up to 1.9 mm/s off, most of all where the measured one is near zero.", "At Sr, Mg, Si1 and Si2, a coarser mesh of k-points may change the gradient by up to a quarter, or by 0.04 × 10²¹ V/m² where it is small.", "Where the asymmetry is near 1, Vzz's sign and axis say little."]}, "run_times": {"this_property": ["r²SCAN single point with electric field gradients (10 atoms, 1,960 k-points): 2.8 min on 4 vCPUs (Intel Xeon).", "r²SCAN single point with electric field gradients on a coarser k-mesh as a check (10 atoms, 968 k-points): 95 s on 4 vCPUs (Intel Xeon).", "r²SCAN single point (10 atoms, 432 k-points): 33 s on 4 vCPUs (AMD EPYC).", "Together these used 20 vCPU-minutes."]}}